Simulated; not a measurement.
{"material": "amorphous Mg₀.₇Si₀.₃O₀.₉₅N₀.₂₄ on InAlAs₂", "family": "amorphous insulators on silicon, germanium and other cubic channels", "design": {"channel": "InAlAs2", "host": "Mg", "guest": "Si", "share": 0.3, "nitrogen": 0.2}, "what": "one cell of amorphous Mg₀.₇Si₀.₃O₀.₉₅N₀.₂₄", "formula": "Mg42N14O57Si18", "method": "Quenched from the melt with the learned potential PET-MAD, which also gave the vibrations, and relaxed with its cell in r²SCAN (our DFT code). The gap with vibrations is from one snapshot, so its difference from the gap at rest is noisy. A gap is at Γ. It passes over one filled level for every 20 anions, and up to as many empty ones that are spread over fewer than ten atoms. The optical permittivity is from r²SCAN in VASP.", "check_against_measurements": {"summary": "This method failed its check, against internal photoemission from one group on 12 channels and photoemission from seven groups on silicon. Between channels, a change in the insulator's conduction edge over the channel's valence edge was 0.68 eV off (root mean square), where 0.5 was allowed and predicting no change gives 0.70. A change of insulator was 0.69 eV off for electrons, against 0.64, and 0.87 for holes, against 0.92. Without silica, both were about twice as far off as predicting no change. Against internal photoemission, the conduction edges of insulators other than silica lay 0.5 eV too low on silicon, on average, and 0.5 eV too high on germanium. Barriers for holes were 0.7 eV too high on average, and Al₂O₃'s and HfO₂'s on silicon 0.9 to 2.3 eV too high. Nine of the alloy channels weren't compared, SiGe among them. The channel's gap, which the barrier for electrons subtracts, is unchecked, as are the density, the permittivity and the bonds.", "properties": {}}, "caveats": ["By our own rule, a cell is partly crystallised if its cations' strongest Bragg peak is over half a perfect crystal's. Glassy ones have 0.15 to 0.4 of it, and some lie between.", "The hybrid's gaps of these glasses can miss those of real films by about 2 eV either way. Silica's is 9.9 eV against a measured 8.9 (Afanas'ev and Stesmans, 2000)."], "quench_ps": 13.8, "partly_crystallised": false, "density_g_cm3": 2.768, "optical_permittivity_zz": 2.88, "gap_ev": {"r2scan": 3.306, "hse06": 4.183, "dielectric_dependent_pbe0": 5.751, "dielectric_dependent_pbe0_with_vibrations": 5.341}, "cations": {"Mg": {"anions_around": 4.548, "median_bond_angstrom": 2.043}, "Si": {"anions_around": 3.944, "median_bond_angstrom": 1.655}}, "largest_force_left_ev_angstrom": 0.033, "structure_from_learned_potential": {"lattice_angstrom": [[11.682, 0.0, 0.0], [0.0, 11.682, 0.0], [0.0, 0.0, 11.682]], "sites_fractional": [["Mg", 0.3862, 0.6228, 0.8713], ["Mg", 0.5397, 0.6973, 0.3828], ["Mg", 0.6723, 0.6076, 0.7783], ["O", 0.2065, 0.8311, 0.9947], ["O", 0.5213, 0.5838, 0.5017], ["Mg", 0.9552, 0.921, 0.781], ["Mg", 0.5405, 0.2126, 0.9339], ["Mg", 0.0663, 0.7132, 0.4799], ["Si", 0.2088, 0.0677, 0.3631], ["O", 0.4298, 0.6891, 0.255], ["O", 0.725, 0.183, 0.1986], ["Mg", 0.9035, 0.8929, 0.3086], ["O", 0.4793, 0.3, 0.4414], ["N", 0.6599, 0.4109, 0.3675], ["O", 0.5171, 0.5702, 0.7656], ["N", 0.6358, 0.4817, 0.1294], ["N", 0.2521, 0.198, 0.3902], ["O", 0.2267, 0.4888, 0.1118], ["Mg", 0.5242, 0.405, 0.7445], ["Si", 0.701, 0.5061, 0.2592], ["Mg", 0.7763, 0.7261, 0.9507], ["O", 0.2968, 0.4827, 0.335], ["Si", 0.7353, 0.7496, 0.2189], ["O", 0.8507, 0.0495, 0.3463], ["O", 0.0329, 0.9969, 0.6447], ["Mg", 0.5609, 0.2276, 0.2175], ["Si", 0.6931, 0.4455, 0.9974], ["O", 0.8531, 0.452, 0.5101], ["O", 0.4592, 0.7721, 0.9079], ["Si", 0.0044, 0.2999, 0.7255], ["O", 0.9271, 0.7998, 0.9868], ["Si", 0.5528, 0.8362, 0.8238], ["O", 0.4297, 0.3857, 0.1692], ["Mg", 0.0062, 0.4639, 0.5753], ["Si", 0.8918, 0.6727, 0.6841], ["Si", 0.9805, 0.7595, 0.1092], ["Mg", 0.9004, 0.4659, 0.8933], ["Mg", 0.2226, 0.5085, 0.7386], ["O", 0.3048, 0.653, 0.7082], ["O", 0.8065, 0.3684, 0.0025], ["Mg", 0.172, 0.2712, 0.5372], ["Mg", 0.1835, 0.9361, 0.1327], ["O", 0.7041, 0.0399, 0.7134], ["O", 0.7326, 0.8775, 0.2768], ["Si", 0.8531, 0.1444, 0.2407], ["Mg", 0.3721, 0.9062, 0.9758], ["O", 0.0958, 0.608, 0.3575], ["O", 0.4359, 0.572, 0.0385], ["O", 0.8844, 0.7274, 0.212], ["Mg", 0.2618, 0.3514, 0.2121], ["Mg", 0.7244, 0.8719, 0.6573], ["Mg", 0.7021, 0.5395, 0.5073], ["O", 0.4594, 0.1939, 0.7746], ["Mg", 0.4214, 0.1458, 0.43], ["Si", 0.6176, 0.3127, 0.4708], ["Mg", 0.1215, 0.2836, 0.9507], ["N", 0.563, 0.388, 0.947], ["Mg", 0.4561, 0.6586, 0.6377], ["O", 0.9201, 0.6258, 0.8145], ["O", 0.1007, 0.8091, 0.7945], ["Mg", 0.9859, 0.555, 0.2298], ["O", 0.5172, 0.0835, 0.3057], ["O", 0.6786, 0.184, 0.4633], ["Mg", 0.5098, 0.7167, 0.0992], ["N", 0.9311, 0.1305, 0.12], ["O", 0.1558, 0.4393, 0.5014], ["Mg", 0.143, 0.0873, 0.7531], ["O", 0.7398, 0.5547, 0.9217], ["Mg", 0.4104, 0.0406, 0.1782], ["Mg", 0.7994, 0.2101, 0.0333], ["O", 0.9967, 0.631, 0.6031], ["Mg", 0.4149, 0.0264, 0.7341], ["Mg", 0.2402, 0.8044, 0.6909], ["O", 0.3535, 0.3928, 0.7271], ["O", 0.0471, 0.2095, 0.821], ["O", 0.1935, 0.5791, 0.9022], ["Si", 0.1342, 0.5308, 0.0221], ["O", 0.8257, 0.9787, 0.8914], ["N", 0.5766, 0.9648, 0.8938], ["O", 0.0899, 0.039, 0.4369], ["O", 0.4594, 0.8361, 0.4484], ["Mg", 0.0531, 0.6917, 0.8966], ["O", 0.4759, 0.1698, 0.0814], ["N", 0.6342, 0.3417, 0.615], ["O", 0.8392, 0.4802, 0.241], ["O", 0.2929, 0.0291, 0.0536], ["O", 0.8758, 0.8112, 0.6864], ["O", 0.2541, 0.1917, 0.6694], ["Si", 0.0651, 0.9287, 0.5286], ["Mg", 0.6136, 0.9195, 0.0691], ["O", 0.973, 0.8534, 0.4552], ["N", 0.2763, 0.9528, 0.7984], ["Si", 0.503, 0.4504, 0.0689], ["Mg", 0.9456, 0.9877, 0.0182], ["Mg", 0.9473, 0.1458, 0.4636], ["O", 0.6547, 0.9238, 0.5122], ["O", 0.2759, 0.2544, 0.8892], ["O", 0.1691, 0.838, 0.5432], ["Si", 0.1608, 0.4851, 0.372], ["Mg", 0.8073, 0.3373, 0.6232], ["O", 0.0454, 0.429, 0.9831], ["O", 0.067, 0.9942, 0.9], ["O", 0.0237, 0.8831, 0.164], ["O", 0.9237, 0.2423, 0.3189], ["O", 0.6778, 0.7717, 0.8162], ["Si", 0.1697, 0.9005, 0.8797], ["N", 0.6791, 0.7604, 0.0872], ["Si", 0.7033, 0.0349, 0.8535], ["Si", 0.3321, 0.2608, 0.7629], ["O", 0.883, 0.359, 0.7665], ["Mg", 0.3138, 0.1848, 0.0328], ["Mg", 0.8441, 0.3761, 0.3681], ["O", 0.462, 0.8852, 0.1316], ["N", 0.9886, 0.2578, 0.5866], ["Mg", 0.615, 0.152, 0.6252], ["O", 0.0921, 0.4108, 0.7209], ["N", 0.5084, 0.844, 0.6813], ["Mg", 0.4456, 0.4604, 0.4155], ["O", 0.0904, 0.4063, 0.2792], ["Mg", 0.3437, 0.5674, 0.1912], ["Mg", 0.3856, 0.8452, 0.2945], ["Mg", 0.04, 0.2632, 0.1919], ["N", 0.6882, 0.6439, 0.3105], ["N", 0.2658, 0.9672, 0.2855], ["Mg", 0.6722, 0.0239, 0.3696], ["N", 0.0489, 0.6362, 0.0817], ["O", 0.6956, 0.1587, 0.916], ["O", 0.1808, 0.2495, 0.1078], ["O", 0.7651, 0.6254, 0.6426], ["O", 0.4717, 0.0448, 0.5687], ["Si", 0.5207, 0.9102, 0.5497]]}, "structure_after_r2scan": {"lattice_angstrom": [[11.622, 0.175, -0.055], [0.175, 11.985, -0.031], [-0.055, -0.031, 11.346]], "sites_fractional": [["Mg", 0.3785, 0.6246, 0.8672], ["Mg", 0.5381, 0.6948, 0.3781], ["Mg", 0.6655, 0.609, 0.7727], ["O", 0.2128, 0.8333, 0.9982], ["O", 0.5218, 0.5778, 0.4912], ["Mg", 0.9527, 0.9198, 0.7828], ["Mg", 0.5322, 0.2192, 0.9411], ["Mg", 0.066, 0.7178, 0.4833], ["Si", 0.2077, 0.0691, 0.3644], ["O", 0.4264, 0.6896, 0.2489], ["O", 0.7231, 0.1867, 0.1978], ["Mg", 0.9002, 0.8953, 0.3036], ["O", 0.4927, 0.292, 0.4158], ["N", 0.668, 0.4123, 0.3676], ["O", 0.5113, 0.5703, 0.7612], ["N", 0.6391, 0.4875, 0.1269], ["N", 0.2492, 0.197, 0.3883], ["O", 0.2279, 0.4851, 0.1103], ["Mg", 0.5226, 0.4094, 0.7441], ["Si", 0.708, 0.507, 0.2583], ["Mg", 0.7831, 0.7168, 0.9451], ["O", 0.2968, 0.4828, 0.3407], ["Si", 0.7391, 0.7429, 0.2179], ["O", 0.8473, 0.0483, 0.3462], ["O", 0.0239, 0.9985, 0.643], ["Mg", 0.5582, 0.2252, 0.2298], ["Si", 0.6926, 0.442, 0.9935], ["O", 0.8535, 0.4532, 0.5164], ["O", 0.4572, 0.7691, 0.9086], ["Si", 0.0063, 0.2995, 0.7299], ["O", 0.9281, 0.7992, 0.9842], ["Si", 0.5509, 0.834, 0.8268], ["O", 0.4375, 0.4031, 0.1847], ["Mg", 0.0037, 0.4677, 0.586], ["Si", 0.8876, 0.6765, 0.6836], ["Si", 0.9843, 0.7615, 0.1099], ["Mg", 0.8984, 0.4682, 0.8945], ["Mg", 0.2248, 0.5034, 0.7162], ["O", 0.2987, 0.6512, 0.6955], ["O", 0.8062, 0.3637, 0.0009], ["Mg", 0.1678, 0.2708, 0.5357], ["Mg", 0.1823, 0.9404, 0.133], ["O", 0.6928, 0.0345, 0.7161], ["O", 0.7299, 0.8767, 0.2623], ["Si", 0.8514, 0.1454, 0.2427], ["Mg", 0.378, 0.9093, 0.9765], ["O", 0.0982, 0.6077, 0.3638], ["O", 0.4318, 0.572, 0.035], ["O", 0.8899, 0.7279, 0.2157], ["Mg", 0.2639, 0.3548, 0.2141], ["Mg", 0.7203, 0.8707, 0.6595], ["Mg", 0.7054, 0.5456, 0.4984], ["O", 0.4617, 0.1873, 0.7704], ["Mg", 0.4208, 0.1456, 0.4293], ["Si", 0.6256, 0.3105, 0.4682], ["Mg", 0.1272, 0.3017, 0.9475], ["N", 0.5602, 0.3882, 0.9475], ["Mg", 0.4507, 0.653, 0.6261], ["O", 0.9146, 0.6303, 0.8186], ["O", 0.1038, 0.8105, 0.7928], ["Mg", 0.9901, 0.5592, 0.2308], ["O", 0.5218, 0.0785, 0.3081], ["O", 0.6898, 0.1837, 0.4683], ["Mg", 0.5081, 0.7147, 0.0896], ["N", 0.9329, 0.1291, 0.1219], ["O", 0.1597, 0.4434, 0.517], ["Mg", 0.1386, 0.0866, 0.7549], ["O", 0.7375, 0.5459, 0.913], ["Mg", 0.4134, 0.0405, 0.1801], ["Mg", 0.7993, 0.2084, 0.0284], ["O", 0.9957, 0.6323, 0.6048], ["Mg", 0.4115, 0.0242, 0.7311], ["Mg", 0.2463, 0.8068, 0.6882], ["O", 0.3551, 0.3848, 0.7155], ["O", 0.0494, 0.2111, 0.8293], ["O", 0.1956, 0.5798, 0.8969], ["Si", 0.1363, 0.5353, 0.0196], ["O", 0.8212, 0.979, 0.897], ["N", 0.5746, 0.9566, 0.9041], ["O", 0.0876, 0.0396, 0.4355], ["O", 0.4581, 0.8314, 0.4464], ["Mg", 0.0558, 0.6936, 0.8912], ["O", 0.4639, 0.1808, 0.0917], ["N", 0.6304, 0.3386, 0.6168], ["O", 0.8471, 0.4823, 0.2391], ["O", 0.293, 0.0291, 0.0537], ["O", 0.8743, 0.8117, 0.6868], ["O", 0.2527, 0.1879, 0.6691], ["Si", 0.0628, 0.9307, 0.5254], ["Mg", 0.6259, 0.907, 0.0879], ["O", 0.9713, 0.8563, 0.4526], ["N", 0.2744, 0.9533, 0.7966], ["Si", 0.5044, 0.4564, 0.0719], ["Mg", 0.9438, 0.9882, 0.0219], ["Mg", 0.9397, 0.1422, 0.4736], ["O", 0.6528, 0.9174, 0.5083], ["O", 0.2841, 0.2611, 0.8903], ["O", 0.1692, 0.8417, 0.5403], ["Si", 0.1628, 0.4862, 0.3823], ["Mg", 0.8059, 0.337, 0.6243], ["O", 0.0435, 0.4408, 0.9842], ["O", 0.065, 0.9913, 0.9023], ["O", 0.0232, 0.8833, 0.1655], ["O", 0.9224, 0.238, 0.3252], ["O", 0.6761, 0.7679, 0.8145], ["Si", 0.1709, 0.9002, 0.8802], ["N", 0.6809, 0.7449, 0.0833], ["Si", 0.6941, 0.0303, 0.8603], ["Si", 0.3347, 0.2581, 0.7582], ["O", 0.884, 0.3612, 0.7686], ["Mg", 0.3053, 0.1803, 0.034], ["Mg", 0.8586, 0.3798, 0.3693], ["O", 0.4666, 0.8851, 0.1353], ["N", 0.9909, 0.2583, 0.5879], ["Mg", 0.6087, 0.1587, 0.6375], ["O", 0.0935, 0.4066, 0.7325], ["N", 0.5035, 0.8459, 0.6816], ["Mg", 0.4634, 0.4545, 0.3858], ["O", 0.0889, 0.4066, 0.2919], ["Mg", 0.3376, 0.5709, 0.1916], ["Mg", 0.3856, 0.8447, 0.2895], ["Mg", 0.0415, 0.2589, 0.1991], ["N", 0.6952, 0.6425, 0.3156], ["N", 0.2682, 0.9694, 0.2879], ["Mg", 0.6737, 0.0243, 0.3745], ["N", 0.0578, 0.6422, 0.0843], ["O", 0.684, 0.1535, 0.92], ["O", 0.1789, 0.2566, 0.1089], ["O", 0.7622, 0.6326, 0.6371], ["O", 0.4683, 0.0411, 0.5639], ["Si", 0.5184, 0.9085, 0.5467]]}, "run_times": ["r²SCAN and HSE06 on the channel's crystal in our DFT code (8 atoms): 322 s on 16 vCPUs (Intel Xeon).", "melt, quench and vibrations of the glass with PET-MAD, 6 runs (131 atoms): 1,173 to 3,138 s each on 4 vCPUs (AMD EPYC, Intel Xeon).", "r²SCAN relaxation of the glass in our DFT code, 6 runs (131 atoms): 105 to 505 s each on 16 vCPUs (AMD EPYC, Intel Xeon).", "levels of the glass in our DFT code, once with HSE06 and twice with dielectric-dependent PBE0, 6 runs (131 atoms): 278 to 562 s each on 16 vCPUs (AMD EPYC, Intel Xeon).", "melt and quench of the insulator on the channel with PET-MAD, 10 runs (280 atoms): 535 to 1,618 s each on 16 vCPUs (AMD EPYC, Intel Xeon).", "r²SCAN relaxation of the stack in our DFT code, 10 runs (280 atoms): 223 to 1,150 s each on 16 vCPUs (AMD EPYC, Intel Xeon)."]}